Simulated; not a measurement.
{"formula": "YMg3", "space_group": "P6_3/mmc", "property": "relaxed structure and formation energy", "method": {"name": "r²SCAN", "program": "dft", "known_error": "On alloys and other crystals with few anions or none in our tests, it missed measured formation enthalpies by 0.05 eV per atom and volumes by 1.5% on average. Its competing phases and elements may have used any of our builds. Put on one zero, their energies agreed within 0.13 meV per atom in nine of ten, but about one magnetic run in fifty ended in another state."}, "notes": ["A learned potential took the relaxation's first steps, and DFT finished it. No distortion of lower symmetry was looked for, except any that an order of spins or orbitals brings, so the crystal may be unstable against one.", "The hull is built from a list of measured and predicted phases of these elements, in the same method. Most of those were relaxed by a learned potential and then loosely by DFT, which in a few left the potential's cell as it was.", "In our tests the cohesive energies of 22 transition metals missed by 0.4 eV per atom on average, and a compound carries its elements' errors in proportion.", "The states at the Fermi level are averaged over about 0.1 eV.", "The formation energy is relative to hcp Y (ferromagnetic in r²SCAN, unlike the real metal; the moments lower that metal by about 40 meV per Y atom) and hcp Mg.", "The relaxed crystal is itself among the listed phases, one from the Materials Project."], "values": {"formation_energy_eV_per_atom": -0.088, "energy_above_hull_meV_per_atom": 9, "cohesive_energy_eV_per_atom": 2.4, "band_gap_eV": 0.0, "states_at_fermi_level_per_eV_per_atom": 0.77, "unenhanced_sommerfeld_coefficient_mJ_per_K2_per_mol_of_atoms": 1.81, "density_g_per_cm3": 2.68, "volume_Å3_per_atom": 25.06, "magnetic_order": "none", "dimensions_of_bonding": 3, "is_polar": false, "nearest_neighbours_Å": {"Mg–Mg": 3.19, "Y–Mg": 3.26}, "neighbours": {"Y": "12 Mg (6 at 3.26 and 6 at 3.35 Å) [anticuboctahedron]", "Mg": "8 Mg (4 at 3.19, 2 at 3.25 and 2 at 3.45 Å) and 4 Y (2 at 3.26 and 2 at 3.35 Å) [anticuboctahedron]"}, "lowest_mixture_of_other_formulas": [{"formula": "Y2Mg7", "space_group": "Cmcm", "share_of_atoms": 0.75, "formation_energy_eV_per_atom": -0.092, "structure_is_by_analogy": true}, {"formula": "YMg2", "space_group": "P6_3/mmc", "share_of_atoms": 0.25, "formation_energy_eV_per_atom": -0.108, "structure_is_from": "the Materials Project"}], "energy_above_that_mixture_meV_per_atom": 8}, "structure": {"cell": {"a": 6.694, "c": 5.166}, "sites": [["Y", "2c", "1/3", "2/3", 0.25], ["Mg", "6h", 0.8383, 0.6766, 0.25]], "relaxed_in": "r²SCAN", "before_relaxation": {"source": "a calculated one from the Alexandria database", "space_group": "Cmcm", "cell": {"a": 7.232, "b": 10.988, "c": 5.095}, "sites": [["Y", "4c", 0, 0.1341, 0.25], ["Mg", "4c", 0, 0.6676, 0.25], ["Mg", "8g", 0.2185, 0.401, 0.25]]}}, "notes_on_the_results": {"notes": ["The crystal's relaxation began in space group Cmcm with 8 atoms in the primitive cell, and ended within 0.03 Å of the higher symmetry of space group P6_3/mmc.", "The crystal lies 9 meV per atom above another structure of this formula, one from the Materials Project in space group Fm-3m. That structure has a formation energy of −0.097 eV per atom and 24.4 Å³ per atom, and is listed with 4 atoms in its primitive cell. On its own mesh of k-points, that structure's gap is zero in r²SCAN.", "No lower state came from starting with parallel or opposed spins."]}, "run_times": {"relaxation_and_ground_state": ["The learned potential PET-MAD, first guess at the structure, which DFT may not use (8 atoms): 15 s on 4 vCPUs (AMD EPYC).", "r²SCAN single point, 7 runs (8 atoms): from 7 s (192 k-points, light settings) to 19 s (160 k-points, spin-polarised, light settings) on 4 vCPUs (AMD EPYC), summing to 81 s.", "r²SCAN single point, 4 runs (16 atoms, spin-polarised, light settings): from 6 s (80 k-points) to 12 s (126 k-points) on 16 vCPUs (AMD EPYC), summing to 38 s.", "r²SCAN relaxation, 3 runs (8 atoms): from 7 s (192 k-points, 5 steps) to 10 s (192 k-points, 8 steps) on 16 vCPUs (AMD EPYC), summing to 26 s.", "r²SCAN single point with band energies (8 atoms, 252 k-points, bands at 202 k-points): 7 s on 16 vCPUs (AMD EPYC).", "Together these used 25 vCPU-minutes."]}}